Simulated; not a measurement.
{"formula": "ZrTiTaNb", "space_group": "F-43m", "property": "relaxed structure and formation energy", "method": {"name": "r²SCAN", "program": "dft", "known_error": "On alloys and other crystals with few anions or none in our tests, it missed measured formation enthalpies by 0.05 eV per atom and volumes by 1.5% on average. Its competing phases and elements may have used any of our builds. Put on one zero, their energies agreed within 0.13 meV per atom in nine of ten, but about one magnetic run in fifty ended in another state."}, "notes": ["A learned potential took the relaxation's first steps, and DFT finished it. No distortion of lower symmetry was looked for, except any that an order of spins or orbitals brings, so the crystal may be unstable against one.", "The values with spin–orbit coupling rest on a further run, with no atom moved and the spins started along c. All the others leave it out.", "The hull is built from a list of measured and predicted phases of these elements, in the same method. Most of those were relaxed by a learned potential and then loosely by DFT, which in a few left the potential's cell as it was.", "In our tests the cohesive energies of 22 transition metals missed by 0.4 eV per atom on average, and a compound carries its elements' errors in proportion.", "The states at the Fermi level are averaged over about 0.1 eV.", "Our list of phases has no other structure of this formula, so none was compared.", "r²SCAN can give a metal moments that are too large, or that the real one lacks, and can choose the wrong order."], "values": {"formation_energy_eV_per_atom": 0.087, "energy_above_hull_meV_per_atom": 90, "cohesive_energy_eV_per_atom": 6.1, "band_gap_eV": 0.0, "states_at_fermi_level_per_eV_per_atom": 1.25, "unenhanced_sommerfeld_coefficient_mJ_per_K2_per_mol_of_atoms": 2.95, "density_g_per_cm3": 8.97, "volume_Å3_per_atom": 19.11, "magnetic_order": "ferromagnetic", "kind_of_order_is_decided_in_this_method": true, "net_moment_μB_per_formula_unit": 1.54, "formation_energy_with_spin_orbit_eV_per_atom": 0.085, "band_gap_with_spin_orbit_eV": 0.0, "states_at_fermi_level_with_spin_orbit_per_eV_per_atom": 1.26, "dimensions_of_bonding": 3, "is_polar": false, "nearest_neighbours_Å": {"Ti–Ta": 2.92, "Zr–Nb": 2.92, "Zr–Ti": 2.92}, "neighbours": {"Zr": "4 Ti at 2.92 Å, 4 Nb at 2.92 Å and 6 Ta at 3.37 Å", "Ti": "4 Ta at 2.92 Å, 4 Zr at 2.92 Å and 6 Nb at 3.37 Å", "Ta": "4 Ti at 2.92 Å, 4 Nb at 2.92 Å and 6 Zr at 3.37 Å", "Nb": "4 Zr at 2.92 Å, 4 Ta at 2.92 Å and 6 Ti at 3.37 Å"}, "lowest_mixture_of_other_formulas": [{"formula": "Ta2Nb3", "space_group": "C2/m", "share_of_atoms": 0.417, "formation_energy_eV_per_atom": -0.005, "structure_is_by_analogy": true}, {"formula": "Ti", "share_of_atoms": 0.25}, {"formula": "Zr", "share_of_atoms": 0.25}, {"formula": "Ta", "space_group": "P-42_1m", "share_of_atoms": 0.083, "formation_energy_eV_per_atom": -0.01, "lies_below_the_elements_reference": true, "structure_is_from": "the Materials Project"}], "energy_above_that_mixture_meV_per_atom": 90}, "structure": {"cell": {"a": 6.737}, "sites": [["Zr", "4a", 0, 0, 0], ["Ti", "4c", 0.25, 0.25, 0.25], ["Ta", "4b", 0.5, 0.5, 0.5], ["Nb", "4d", 0.75, 0.75, 0.75]], "relaxed_in": "r²SCAN", "before_relaxation": {"source": "a calculated one from the Alexandria database", "space_group": "F-43m", "cell": {"a": 6.718}, "sites": [["Zr", "4a", 0, 0, 0], ["Ti", "4c", 0.25, 0.25, 0.25], ["Ta", "4b", 0.5, 0.5, 0.5], ["Nb", "4d", 0.75, 0.75, 0.75]]}}, "notes_on_the_results": {"notes": ["The formation energy is relative to ω-Zr (lower in r²SCAN than its usual form), ω-Ti (lower in r²SCAN than its usual form), bcc Ta and bcc Nb."]}, "run_times": {"relaxation_and_ground_state": ["The learned potential PET-MAD, first guess at the structure, which DFT may not use (4 atoms): 11 s on 4 vCPUs (AMD EPYC).", "r²SCAN single point (4 atoms, 5×5×5 k-mesh, spin-polarised): 15 s on 4 vCPUs (Intel Xeon).", "r²SCAN relaxation (4 atoms, 8×8×8 k-mesh, spin-polarised, 4 steps): 17 s on 4 vCPUs (Intel Xeon).", "r²SCAN relaxation, 4 runs (spin-polarised): from 19 s (8 atoms, 256 k-points, 5 steps) to 64 s (16 atoms, 128 k-points, 5 steps) on 16 vCPUs (Intel Xeon), summing to 2.1 min.", "r²SCAN single point, 11 runs: from 9 s (4 atoms, 432 k-points, light settings) to 88 s (16 atoms, 128 k-points, spin-polarised, light settings) on 4 vCPUs (Intel Xeon), summing to 6.4 min.", "r²SCAN single point (16 atoms, 864 k-points, spin-polarised): 2.5 min on 16 vCPUs (Intel Xeon).", "r²SCAN single point with band energies (4 atoms, 3,456 k-points, bands at 108 k-points, spin-polarised): 37 s on 4 vCPUs (Intel Xeon).", "r²SCAN single point with density of states (4 atoms, 12×12×12 k-mesh, spin-polarised): 32 s on 4 vCPUs (Intel Xeon).", "r²SCAN+SOC single point with density of states (4 atoms, 12×12×12 k-mesh): 62 s on 16 vCPUs (Intel Xeon).", "Together these used 2.1 vCPU-hours."]}}